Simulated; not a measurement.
{"material": "amorphous SiO₂/largely crystalline HfO₂ with an oxide layer of 50% Al and 50% Ce, at 10.9×10¹⁴ cations/cm²", "family": "thinner and thicker dipole layers between amorphous silica and largely crystalline hafnia", "design": {"dopant": "Al", "codopant": "Ce", "share": 50, "cations": 12}, "added_cations_1e14_per_cm2": {"Al": 5.44, "Ce": 5.44}, "method": "Learned potentials made this structure. NEP89 quenched the two films, and PET-MAD relaxed them, and then, with every mass set to 25 u, melted the middle of the stack at 5000 K, held it at 3200 K for 4.5 ps, cooled it to 1400 K in 9 ps and then to 100 K, and relaxed it. r²SCAN at 500 eV (PAW, Γ point, dipole correction) then relaxed it for up to 12 steps, towards 0.12 eV/Å. Atoms tagged 0 stayed where the potentials put them, and those tagged 2 moved as one body. The undoped stacks' and crystalline oxides' values were calculated beforehand in the DFT code, with the same PAW files. A threshold shift is the vacuum step of a blank, which is the same stack with a layer of HfO₂, less this stack's. The blank's layer has as many cations as this one. What HSE06 adds to the blank is taken from a blank with eight. No cell was tested for whether bonds still join the silica to the hafnia.", "check_against_measurements": "At this dose the method failed its check. With La, Al and Y, mean shifts from the blank were 0.37 V off, where predicting no shift gives 0.29, though the three came out in the measured order. From the stack with no layer, which wasn't the check's zero, they were 0.20 V off. The measured values were interpolated or scaled from other doses, and the other elements and quantities are unchecked at this one. Measured with Al alone, in other stacks: +40 mV for each 10¹⁴/cm² (Suarez-Segovia et al., IEEE Electron Device Letters), and +0.12 V for 0.56 nm of its oxide (Zheng et al., IEEE Transactions on Electron Devices, 2022). No measured shift was compared for Ce.", "limits": "There is no silicon channel, gate metal or fixed charge, and the layer was put at the interface by hand. The potentials have no explicit long-range electrostatics. PET-MAD's energies favour large dipoles more than r²SCAN's do, so it probably exaggerates differences between layers. The slab's free faces can set its gap. The melt's height is fixed by an assumed volume for each oxide, which the added thickness mostly repeats.", "note": "This is one small glass. Its step scatters from glass to glass by 0.6 to 1.2 V, depending on the layer, so only the mean of many is a prediction. A state's shares are as the DFT code divides it among the atoms, and another division would give other shares.", "zero_of_the_shifts": "The blank only adds HfO₂ to HfO₂, which should shift nothing, yet its vacuum step lies 0.41 ± 0.05 V from that of the stack with no layer, for an unknown cause. So the zero of these shifts is unsure by about that much, and those from the blank were mostly more negative than the measured ones.", "threshold_shift_of_all_cells_V": {"mean": -0.475, "standard_error": 0.065, "cells": 122, "mean_from_the_stack_with_no_layer": -0.058}, "r2SCAN": {"vacuum_step_hafnia_less_silica_eV": -1.399, "slab_gap_eV": 1.183, "highest_filled_state_shares": {"O": 0.93, "Si": 0.0, "Hf": 0.05, "Ce": 0.02, "Al": 0.0}, "lowest_empty_state_shares": {"O": 0.03, "Si": 0.0, "Hf": 0.0, "Ce": 0.97, "Al": 0.0}, "threshold_shift_V": -0.287, "largest_force_left_eV_per_angstrom": 0.09, "dopants": {"Al": {"effective_coordination_number": 4.13, "oxygen_bond_angstrom": 1.785, "share_of_its_oxygens_on_Si": 0.15, "share_of_its_oxygens_on_Hf": 0.6}, "Ce": {"effective_coordination_number": 4.44, "oxygen_bond_angstrom": 2.193, "share_of_its_oxygens_on_Si": 0.48, "share_of_its_oxygens_on_Hf": 0.36}}, "Si_O_Si_bridges": 41, "oxygens_on_one_Si": 14, "O_O_bonds": 0}, "structure_from_the_learned_potentials": {"cell_angstrom": [10.5, 10.5, 30.0], "elements": "O O O O O Si O Si O O O O Si O Si O Si O Si O O O O Si O Si Si Si O Si O O O Si O Si Si O Si Si O O Si O O Si O Si O O O O O O O Si Si O O O O Si O O O O O O Si O O Si O Hf O O O O Hf Hf O O Hf O O Hf O O Hf O Hf O O O O O Hf O Hf O O O O O O O Hf O O O Hf Hf Hf O O Hf O Hf Hf O O O Hf Hf Hf O O O O O O Hf Hf Hf O O Hf O O O O O O Hf O Ce Al O O Ce O O O O O Al O Al O O O O O O O Al Ce Al Ce O O Ce O Al Ce O O", "tags": "000101110101011001100000000101101110000000101101110011000101111110111101122221211211221121212222121122221221211221121212221111222112111211111212111111111111111111111111111111111", "positions_angstrom": [[1.98, 3.914, 7.866], [7.871, 2.614, 7.984], [5.545, 5.747, 6.488], [3.038, 9.23, 10.069], [4.013, 0.08, 5.908], [2.17, 2.37, 11.396], [3.413, 5.729, 9.719], [0.422, 5.017, 11.482], [9.98, 6.447, 5.106], [6.365, 9.352, 13.395], [4.756, 4.007, 8.256], [4.711, 4.336, 13.617], [0.583, 4.335, 8.596], [5.641, 8.66, 10.618], [5.845, 9.766, 11.875], [0.914, 9.46, 8.846], [7.845, 2.907, 6.369], [1.048, 3.534, 11.645], [2.129, 10.408, 9.443], [8.814, 4.104, 5.848], [8.344, 1.584, 5.534], [6.611, 7.559, 8.165], [1.002, 4.284, 5.452], [5.262, 9.753, 6.524], [1.362, 9.98, 6.332], [8.335, 0.04, 6.056], [10.143, 5.045, 5.947], [8.554, 3.507, 12.215], [5.351, 8.254, 5.901], [7.764, 9.221, 14.263], [9.267, 2.732, 13.444], [2.798, 0.661, 8.16], [9.4, 4.951, 12.058], [8.324, 10.165, 10.449], [2.338, 1.844, 12.934], [9.176, 7.733, 5.745], [5.084, 4.227, 6.686], [10.095, 8.07, 7.042], [2.203, 3.553, 6.278], [0.196, 9.522, 7.397], [6.27, 3.27, 6.118], [4.989, 9.603, 8.111], [5.822, 4.59, 12.483], [9.394, 0.018, 7.311], [8.417, 3.128, 10.632], [4.207, 4.308, 9.79], [2.123, 1.965, 5.973], [3.246, 9.506, 13.039], [7.531, 9.632, 9.137], [5.35, 4.617, 10.928], [6.756, 10.362, 6.395], [8.835, 9.25, 5.127], [4.408, 10.44, 12.254], [7.057, 0.22, 11.376], [10.26, 2.956, 8.768], [2.582, 0.539, 6.56], [6.294, 7.138, 6.618], [0.34, 3.531, 15.623], [7.734, 7.048, 5.937], [9.215, 9.047, 11.176], [6.599, 5.995, 12.818], [7.33, 6.179, 14.254], [8.159, 7.612, 14.161], [1.121, 6.361, 12.083], [1.722, 1.073, 10.5], [10.331, 5.324, 7.549], [3.344, 3.096, 10.491], [0.606, 5.274, 9.887], [8.859, 2.374, 9.285], [0.334, 7.749, 14.865], [3.7, 4.014, 5.87], [6.14, 8.853, 9.037], [2.937, 4.87, 18.802], [1.784, 7.427, 23.366], [5.282, 0.744, 24.894], [0.034, 1.057, 23.067], [5.281, 3.551, 24.832], [1.865, 10.238, 20.781], [8.785, 2.177, 23.361], [5.342, 1.166, 19.309], [7.887, 5.458, 17.791], [1.782, 0.744, 24.889], [3.475, 3.755, 20.709], [5.237, 6.227, 18.314], [5.286, 8.804, 24.84], [5.285, 7.428, 23.37], [3.2, 7.78, 19.162], [3.637, 2.372, 19.239], [3.535, 10.093, 24.465], [1.801, 7.689, 21.274], [0.036, 10.095, 24.463], [10.213, 5.419, 19.9], [3.534, 1.058, 23.074], [8.785, 5.992, 24.891], [5.28, 5.99, 24.893], [7.038, 8.836, 22.888], [1.816, 1.201, 19.202], [0.034, 6.31, 23.071], [6.947, 3.699, 20.773], [5.172, 7.605, 21.246], [1.783, 5.991, 24.887], [3.534, 6.311, 23.071], [1.78, 3.551, 24.826], [7.034, 6.312, 23.078], [7.421, 5.573, 20.388], [3.528, 3.581, 22.876], [0.032, 4.84, 24.456], [10.479, 0.308, 19.129], [0.034, 8.831, 22.885], [8.829, 7.777, 21.127], [0.147, 3.673, 20.753], [3.53, 4.841, 24.458], [5.283, 2.176, 23.364], [0.7, 3.069, 18.854], [5.543, 4.04, 16.674], [7.035, 10.094, 24.47], [5.354, 2.368, 21.184], [1.783, 2.176, 23.358], [7.194, 9.296, 20.806], [1.787, 8.802, 24.835], [8.783, 3.552, 24.83], [0.029, 3.582, 22.873], [1.621, 6.436, 19.637], [0.236, 8.1, 16.804], [10.49, 9.331, 20.755], [10.036, 10.154, 16.452], [7.032, 3.585, 22.878], [7.034, 1.062, 23.08], [8.786, 8.803, 24.843], [8.765, 7.968, 17.524], [6.17, 6.475, 15.351], [7.032, 4.842, 24.462], [8.799, 6.696, 19.268], [3.538, 9.026, 20.776], [0.88, 6.084, 17.503], [8.789, 0.745, 24.891], [1.365, 4.136, 17.204], [1.738, 2.336, 21.123], [1.856, 4.945, 21.065], [4.798, 8.874, 16.829], [8.803, 2.879, 21.128], [3.543, 8.834, 22.884], [8.26, 2.759, 16.452], [8.785, 7.43, 23.371], [6.914, 7.82, 19.356], [2.947, 7.352, 10.986], [9.139, 3.499, 15.05], [0.156, 7.931, 19.214], [4.022, 2.078, 15.128], [6.618, 7.544, 17.077], [7.202, 0.079, 19.115], [6.994, 3.494, 12.652], [3.577, 10.365, 18.898], [3.856, 8.002, 12.79], [3.174, 10.071, 14.562], [7.192, 3.853, 17.399], [5.62, 1.086, 17.269], [4.28, 4.95, 17.619], [1.894, 9.044, 17.034], [5.286, 10.187, 20.796], [7.267, 9.68, 15.75], [9.162, 0.897, 9.851], [6.751, 2.924, 18.915], [1.73, 9.333, 12.466], [5.081, 4.898, 20.676], [5.811, 6.429, 20.051], [1.795, 1.476, 14.977], [3.381, 8.935, 17.829], [5.142, 0.235, 15.55], [1.932, 1.759, 17.008], [8.309, 5.024, 14.762], [10.33, 8.289, 12.944], [3.156, 4.558, 16.24], [4.453, 3.772, 15.235], [8.699, 0.521, 17.575], [9.088, 9.926, 13.752], [8.827, 10.311, 21.207]]}, "structure_after_r2SCAN": {"cell_angstrom": [10.5, 10.5, 30.0], "elements": "O O O O O Si O Si O O O O Si O Si O Si O Si O O O O Si O Si Si Si O Si O O O Si O Si Si O Si Si O O Si O O Si O Si O O O O O O O Si Si O O O O Si O O O O O O Si O O Si O Hf O O O O Hf Hf O O Hf O O Hf O O Hf O Hf O O O O O Hf O Hf O O O O O O O Hf O O O Hf Hf Hf O O Hf O Hf Hf O O O Hf Hf Hf O O O O O O Hf Hf Hf O O Hf O O O O O O Hf O Ce Al O O Ce O O O O O Al O Al O O O O O O O Al Ce Al Ce O O Ce O Al Ce O O", "tags": "000101110101011001100000000101101110000000101101110011000101111110111101122221211211221121212222121122221221211221121212221111222112111211111212111111111111111111111111111111111", "positions_angstrom": [[1.98, 3.914, 7.866], [7.871, 2.614, 7.984], [5.545, 5.747, 6.488], [3.059, 9.222, 10.036], [4.013, 0.08, 5.908], [2.243, 2.364, 11.369], [3.47, 5.659, 9.86], [0.527, 5.053, 11.442], [9.98, 6.447, 5.106], [6.441, 9.473, 13.266], [4.756, 4.007, 8.256], [4.78, 4.534, 13.417], [0.583, 4.335, 8.596], [5.69, 8.675, 10.579], [5.888, 9.843, 11.758], [0.914, 9.46, 8.846], [7.845, 2.907, 6.369], [1.183, 3.586, 11.596], [2.133, 10.405, 9.431], [8.814, 4.104, 5.848], [8.344, 1.584, 5.534], [6.611, 7.559, 8.165], [1.002, 4.284, 5.452], [5.262, 9.753, 6.524], [1.362, 9.98, 6.332], [8.335, 0.04, 6.056], [10.143, 5.045, 5.947], [8.64, 3.544, 12.167], [5.351, 8.254, 5.901], [7.9, 9.423, 14.037], [9.382, 2.798, 13.391], [2.798, 0.661, 8.16], [9.493, 4.968, 11.965], [8.338, 10.176, 10.334], [2.37, 1.834, 12.896], [9.176, 7.733, 5.745], [5.084, 4.227, 6.686], [10.095, 8.07, 7.042], [2.203, 3.553, 6.278], [0.196, 9.522, 7.397], [6.27, 3.27, 6.118], [4.989, 9.603, 8.111], [5.97, 4.682, 12.354], [9.394, 0.018, 7.311], [8.41, 3.109, 10.621], [4.3, 4.256, 9.803], [2.123, 1.965, 5.973], [3.336, 9.643, 12.952], [7.517, 9.702, 9.024], [5.561, 4.567, 10.795], [6.756, 10.362, 6.395], [8.835, 9.25, 5.127], [4.47, 10.555, 12.11], [7.09, 0.292, 11.244], [10.26, 2.956, 8.768], [2.582, 0.539, 6.56], [6.294, 7.138, 6.618], [0.515, 3.776, 15.433], [7.734, 7.048, 5.937], [9.164, 8.974, 11.0], [6.761, 6.101, 12.613], [7.453, 6.365, 14.063], [8.278, 7.806, 13.987], [1.226, 6.397, 12.043], [1.739, 1.091, 10.471], [10.331, 5.324, 7.549], [3.485, 3.028, 10.517], [0.649, 5.31, 9.853], [8.864, 2.372, 9.268], [0.489, 8.029, 14.693], [3.7, 4.014, 5.87], [6.158, 8.869, 8.994], [3.122, 5.25, 18.518], [1.987, 7.839, 23.059], [5.484, 1.156, 24.587], [0.236, 1.47, 22.761], [5.483, 3.963, 24.525], [2.064, 10.627, 20.484], [8.987, 2.589, 23.054], [5.54, 1.562, 19.013], [8.079, 5.821, 17.494], [1.984, 1.156, 24.582], [3.678, 4.146, 20.421], [5.427, 6.583, 18.013], [5.488, 9.216, 24.533], [5.487, 7.84, 23.064], [3.378, 8.179, 18.836], [3.838, 2.759, 18.945], [3.737, 10.505, 24.159], [2.008, 8.091, 20.97], [0.238, 10.507, 24.157], [10.418, 5.82, 19.593], [3.736, 1.471, 22.767], [8.987, 6.404, 24.584], [5.482, 6.403, 24.587], [7.24, 9.248, 22.582], [2.018, 1.59, 18.954], [0.236, 6.723, 22.765], [7.142, 4.101, 20.486], [5.38, 8.006, 20.921], [1.985, 6.403, 24.58], [3.736, 6.723, 22.764], [1.983, 3.964, 24.52], [7.236, 6.724, 22.772], [7.621, 5.972, 20.082], [3.73, 3.993, 22.57], [0.234, 5.252, 24.149], [10.668, 0.667, 18.801], [0.236, 9.244, 22.579], [9.033, 8.171, 20.804], [0.341, 4.086, 20.463], [3.732, 5.253, 24.151], [5.485, 2.589, 23.058], [0.875, 3.457, 18.581], [5.687, 4.324, 16.424], [7.238, 10.506, 24.163], [5.546, 2.776, 20.886], [1.985, 2.588, 23.051], [7.388, 9.674, 20.503], [1.989, 9.214, 24.528], [8.985, 3.965, 24.523], [0.231, 3.994, 22.566], [1.832, 6.821, 19.365], [0.456, 8.494, 16.588], [10.687, 9.712, 20.464], [10.302, 10.665, 16.062], [7.234, 3.997, 22.572], [7.236, 1.474, 22.773], [8.988, 9.216, 24.536], [8.99, 8.395, 17.234], [6.291, 6.692, 15.138], [7.234, 5.254, 24.156], [8.999, 7.078, 18.96], [3.747, 9.421, 20.47], [1.084, 6.488, 17.213], [8.991, 1.157, 24.584], [1.541, 4.521, 16.947], [1.938, 2.742, 20.827], [2.055, 5.343, 20.785], [4.998, 9.247, 16.554], [9.0, 3.28, 20.821], [3.745, 9.247, 22.577], [8.442, 3.065, 16.292], [8.987, 7.842, 23.064], [7.105, 8.2, 19.03], [3.092, 7.363, 11.011], [9.329, 3.743, 14.89], [0.377, 8.327, 18.903], [4.087, 2.296, 14.975], [6.804, 7.906, 16.782], [7.41, 0.446, 18.801], [7.096, 3.573, 12.694], [3.795, 10.752, 18.613], [3.962, 8.134, 12.781], [3.339, 10.245, 14.45], [7.348, 4.216, 17.138], [5.853, 1.431, 16.971], [4.459, 5.312, 17.335], [2.079, 9.567, 16.737], [5.495, 10.592, 20.5], [7.478, 9.973, 15.507], [9.223, 0.898, 9.81], [6.928, 3.3, 18.645], [1.833, 9.433, 12.386], [5.278, 5.298, 20.373], [6.01, 6.814, 19.737], [1.8, 1.449, 14.956], [3.566, 9.347, 17.529], [5.349, 0.575, 15.255], [2.121, 2.08, 16.857], [8.472, 5.245, 14.572], [10.415, 8.399, 12.737], [3.315, 4.892, 15.984], [4.533, 3.988, 15.041], [8.908, 0.901, 17.322], [9.19, 10.104, 13.433], [9.02, 10.695, 20.882]]}, "run_times": ["melt and quench of 2 cells with the learned potential PET-MAD, 64 runs (177 atoms): 2,208 to 4,843 s each on 4 vCPUs (AMD EPYC, Intel Xeon).", "r²SCAN relaxation, 127 runs (177 atoms): 506 to 12,526 s each on 16 vCPUs (AMD EPYC, Intel Xeon).", "HSE06 single point, 4 runs (177 atoms): 598 to 713 s each on 16 vCPUs (AMD EPYC).", "r²SCAN relaxation, with no result as it passed its time limit: 21,604 s on 16 vCPUs (AMD EPYC)."]}